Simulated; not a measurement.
{"formula": "Ba3SrMo4O16", "space_group": "P1", "property": "surface energy and band edges", "of": {"face": "(0 1 1)", "terminations": ["2 O, with 2 O at 0.10 Å and BaSrMo2 at 1.03 Å beneath it as cut", "2 O, with 2 O at 0.11 Å and Ba2Mo2 at 1.05 Å beneath it as cut"]}, "method": {"name": "r²SCAN on a slab, with HSE06 for the band edges that are marked so", "program": "dft", "known_error": "In our tests on ten faces, ionisation energies were on average 0.4 eV off in HSE06 and 0.8 in r²SCAN, and up to 1.1 and 1.7 too low (MgO), and seven faces' affinities 0.3 and 0.4 eV off on average, and up to 0.9 and 1.2; the surface energy is untested."}, "notes": ["The cut breaks 9.7 Ba–O (2.71 to 2.76 Å) and 3.2 Sr–O (2.63 to 2.66 Å) bonds per nm², for the two new faces together.", "The slab's two sides differ, so its energy and stress are their means, and any pair of numbers is in the order of the terminations.", "The slab is bare and stoichiometric. A learned potential (PET-OMat) chose its cut and starting positions, from which r²SCAN relaxed it, with its middle held. A reconstruction may have been missed.", "The remaining notes are on the crystal's structure and ground state.", "In a wide-gap oxide of Ti, V, Nb, Ta, Mo or W, the gap in r²SCAN is typically 0 to 15% below the measured edge of absorption, by our tests."], "structure": {"cell": {"a": 5.561, "b": 7.418, "c": 10.814, "alpha": 72.61, "beta": 75.07, "gamma": 68}, "sites": [["Ba", "1a", 0, 0, 0], ["Ba", "1a", 0.0032, 0.5022, 0.4957], ["Ba", "1a", 0.7504, 0.6244, 0.8725], ["Sr", "1a", 0.7507, 0.1268, 0.3742], ["Mo", "1a", 0.2505, 0.3705, 0.1279], ["Mo", "1a", 0.2509, 0.8815, 0.6182], ["Mo", "1a", 0.5009, 0.755, 0.2526], ["Mo", "1a", 0.5023, 0.2474, 0.743], ["O", "1a", 0.0366, 0.1095, 0.5401], ["O", "1a", 0.0513, 0.6073, 0.0522], ["O", "1a", 0.081, 0.1981, 0.1547], ["O", "1a", 0.1098, 0.6926, 0.6445], ["O", "1a", 0.1848, 0.8163, 0.3503], ["O", "1a", 0.19, 0.3037, 0.8444], ["O", "1a", 0.2941, 0.8854, 0.774], ["O", "1a", 0.3152, 0.3676, 0.2806], ["O", "1a", 0.461, 0.7572, 0.0948], ["O", "1a", 0.4605, 0.2431, 0.5867], ["O", "1a", 0.5539, 0.3141, 0.0201], ["O", "1a", 0.5649, 0.8333, 0.5175], ["O", "1a", 0.6545, 0.4285, 0.7215], ["O", "1a", 0.6596, 0.9318, 0.2333], ["O", "1a", 0.6961, 0.5156, 0.3288], ["O", "1a", 0.7055, 0.0152, 0.8218]], "relaxed_in": "r²SCAN", "starting_structure": "a calculated one from the Materials Project", "slab": {"atoms": 72, "thickness_A": 18.9, "surface_cell": {"a": 5.56, "b": 11.14, "gamma": 90.0}}}, "values": {"mean_surface_energy_J_per_m2": 0.44, "ionisation_energy_eV": [7.47, 7.16], "electron_affinity_eV": [3.06, 2.75], "ionisation_energy_hse06_eV": [8.23, 7.92], "electron_affinity_hse06_eV": [2.74, 2.43], "mean_tensile_surface_stress_averaged_over_directions_N_per_m": 0.8, "outer_atoms_move_out_from_slab_middle_A": [{"O": -0.04}, {"O": -0.19}]}, "ground_state": {"method": "r²SCAN", "program": "dft", "energy_above_hull_meV_per_atom": 5, "magnetic_order": "none"}, "run_times": {"this_property": ["The learned potential PET-OMat, first guess at the structure, which DFT may not use (24 atoms): 14 s on 4 vCPUs (Intel Xeon).", "The learned potential PET-OMat, screening and relaxations of candidate slabs, 3 runs (at most 128 atoms): from 2.4 min (1 face) to 11 min (20 faces) on 16 vCPUs, summing to 18 min.", "r²SCAN single point, 19 runs: from 16 s (24 atoms, 32 k-points) to 2.2 min (96 atoms, 8 k-points, cell with vacuum) on 16 vCPUs, summing to 15 min.", "r²SCAN relaxation in a fixed cell, 8 runs (cell with vacuum): from 37 s (48 atoms, 6 k-points, 6 steps) to 2.6 min (96 atoms, 6 k-points, 6 steps) on 16 vCPUs, summing to 10 min.", "r²SCAN single point with band energies, 4 runs (cell with vacuum): from 2.2 min (72 atoms, 8 k-points, bands at 22 k-points) to 4.8 min (96 atoms, 8 k-points, bands at 22 k-points) on 16 vCPUs (Intel Xeon), summing to 15 min.", "r²SCAN single point with band energies (24 atoms, 18 k-points, bands at 1 k-point): 26 s on 4 vCPUs (Intel Xeon).", "HSE06 single point with band energies (24 atoms, 18 k-points, bands at 3 k-points): 58 s on 16 vCPUs (Intel Xeon).", "HSE06 single point, 4 runs (cell with vacuum): from 1.7 min to 4.2 min (both of those: 48 atoms, 6 k-points) on 16 vCPUs (Intel Xeon), summing to 11 min.", "Together these used 18 vCPU-hours.", "These runs were for 4 cuts of its faces together."]}}